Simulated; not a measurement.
{"formula": "Cu2HfS3", "space_group": "C2/m", "property": "band gap", "method": {"name": "HSE06, without phonons or spin–orbit coupling, but for the values that name the coupling", "program": "dft", "known_error": "In our tests on nine compounds of Cu with an early transition metal, HSE06 was usually too wide, by 0.3 eV on average, and in two such oxides of Ag it was within 0.25."}, "notes": ["The change that spin–orbit coupling makes to the gap is from HSE06 made self-consistent with it.", "Coordinates of k are in the reciprocal axes of the conventional cell."], "structure": {"cell": {"a": 18.286, "b": 3.725, "c": 6.588, "beta": 95.79}, "sites": [["Cu", "4i", 0.0416, 0, 0.1735], ["Cu", "4i", 0.2973, 0, 0.5313], ["Hf", "4i", 0.3499, 0, 0.9549], ["S", "4i", 0.0866, 0, 0.8467], ["S", "4i", 0.2434, 0, 0.2142], ["S", "4i", 0.4165, 0, 0.6525]], "relaxed_in": "r²SCAN", "starting_structure": "a calculated one from the Alexandria database"}, "values": {"band_gap_eV": 1.57, "gap_type": "indirect", "valence_top_at": "zone-boundary point k = (1, 0, 0)", "conduction_bottom_at": "zone-boundary point k = (0, 0, 0.5)", "least_direct_gap_eV": 1.61, "least_direct_gap_at": "zone-boundary point k = (0, 0, 0.5)", "band_gap_with_spin_orbit_eV": 1.57, "least_direct_gap_with_spin_orbit_eV": 1.61}, "ground_state": {"method": "r²SCAN", "program": "dft", "energy_above_hull_meV_per_atom": 8, "band_gap_eV": 0.8, "band_gap_with_spin_orbit_eV": 0.8, "magnetic_order": "none"}, "notes_on_the_results": {"notes": ["The remaining notes are on the crystal's structure and ground state.", "The crystal lies 8 meV per atom above another structure of this formula, one built by analogy with a form of Tl₂ZrS₃, in space group P2_1/m."]}, "run_times": {"this_property": ["HSE06 single point with band energies, 2 runs (12 atoms): 11 s (25 k-points, bands at 2 k-points) and 40 s (80 k-points, bands at 5 k-points) on 16 vCPUs (AMD EPYC).", "HSE06+SOC single point with band energies (12 atoms, 25 k-points, bands at 2 k-points): 67 s on 32 vCPUs (AMD EPYC).", "Together these used 49 vCPU-minutes."]}}